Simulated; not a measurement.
{"formula": "CoPdPt", "space_group": "C2/m", "property": "plasma frequency and Fermi velocity", "method": {"name": "r²SCAN", "program": "The DFT code and BoltzTraP2 26.3.1", "known_error": "In our tests on 28 metals, its plasma frequencies missed the measured ones by 13% in the median and were mostly too high, most of all in the magnets Fe and FeSn, at 1.7 and 2.6 times the measured."}, "notes": ["BoltzTraP2 interpolated the bands from 5351 irreducible k-points. The sums over the Fermi surface are at 300 K, without spin–orbit coupling. The plasma frequency is Drude's, unscreened. All electrons are taken to have one mean free path λ, which isn't calculated. Correlations that make electrons heavier are left out.", "These are the figures of the magnetic order that is given, and can change much with that order.", "The remaining notes are on the crystal's structure and ground state.", "r²SCAN puts the magnetic metals Cr, Fe and Co too low in energy beside many of their compounds, so one that has been made can seem unstable, most of all where that element is among its competing phases.", "r²SCAN can give a metal moments that are too large, or that the real one lacks, and can choose the wrong order."], "values": {"plasma_frequency_eV": 5.76, "rms_fermi_velocity_1e5_m_per_s": 4.82, "resistivity_times_mean_free_path_1e-16_ohm_m2": 8.45, "lowest_plasma_frequency_eV": 5.31, "highest_plasma_frequency_eV": 6.32, "resistivity_times_mean_free_path_along_best_axis_1e-16_ohm_m2": 7.0, "resistivity_times_mean_free_path_along_worst_axis_1e-16_ohm_m2": 9.51, "spin_polarisation_of_current_percent": 16}, "structure": {"cell": {"a": 8.456, "b": 3.856, "c": 5.417, "beta": 108.62}, "sites": [["Co", "4i", 0.1621, 0, 0.0807], ["Pd", "4i", 0.1724, 0, 0.5929], ["Pt", "4i", 0.4897, 0, 0.2368]], "relaxed_in": "r²SCAN", "starting_structure": "a calculated one from the Alexandria database"}, "ground_state": {"method": "r²SCAN", "program": "dft", "energy_above_hull_meV_per_atom": 36, "magnetic_order": "ferromagnetic"}, "notes_on_the_results": {"notes": ["The plasma frequency is 6.32 eV at 9° from c, 5.62 at 9° from the normal to the bc plane and 5.31 along b, with a root mean square of 5.76.", "The resistivity times λ is 7.00 × 10⁻¹⁶ Ω m² at 19° from c, 9.34 at 19° from the normal to the bc plane and 9.51 along b, with a harmonic mean of 8.45.", "The mean plasma frequency is 4.39 eV for the majority spin and 3.73 eV for the minority spin, which add in squares. In these sums the two spins have 0.13 and 0.63 states per eV and atom, with root-mean-square velocities of 8.99 and 3.42 × 10⁵ m/s. With one relaxation time, the current's spin polarisation is 16%, in favour of the majority spin."]}, "run_times": {"this_property": ["r²SCAN single point with band energies, 19 runs (6 atoms, 972 k-points, spin-polarised): from 19 s (bands at 460 k-points) to 63 s (bands at 595 k-points) on 16 vCPUs, summing to 14 min.", "BoltzTraP2, band interpolation and Boltzmann transport, 3 runs (6 atoms, 12 bands): from 30 s (614 irreducible k-points) to 37 s (1,842 irreducible k-points) on 4 vCPUs (AMD EPYC), summing to 98 s.", "BoltzTraP2, band interpolation and Boltzmann transport (6 atoms, 12 bands, 5,351 irreducible k-points): 98 s on 32 vCPUs (AMD EPYC).", "Together these used 4.6 vCPU-hours."]}}